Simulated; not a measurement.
{"formula": "LaIr3Si2", "space_group": "Imma", "property": "Mössbauer parameters", "of": {"nucleus": "193Ir"}, "method": {"name": "r²SCAN", "program": "our DFT code", "known_error": "These runs use's own PAW data, which differ from the ground state's."}, "notes": ["Spin–orbit coupling is left out, which can move the gradients at and beside Ir. In our tests it moved some heavy elements' by next to nothing, and Bi's in Bi₂Se₃ by over half."], "caution": "Some of these results are doubtful; see the notes after them.", "values": {"sites": {"Ir1": {"isomer_shift_mm_per_s": -0.26, "quadrupole_splitting_mm_per_s": 1.42, "Vzz_1e21_V_per_m2": 9.17, "asymmetry": 0.07, "Vzz_axis": "along a"}, "Ir2": {"isomer_shift_mm_per_s": -0.29, "quadrupole_splitting_mm_per_s": -1.05, "Vzz_1e21_V_per_m2": -6.78, "asymmetry": 0.13, "Vzz_axis": "along a"}}, "mean_isomer_shift_mm_per_s": -0.28}, "structure": {"cell": {"a": 7.189, "b": 9.832, "c": 5.648}, "sites": [["La", "4e", 0, 0.25, 0.7221], ["Ir", "4c", 0.25, 0.25, 0.25], ["Ir", "8f", 0.2798, 0, 0], ["Si", "8h", 0, 0.0786, 0.2025]], "relaxed_in": "r²SCAN", "starting_structure": "a calculated one from the Open Quantum Materials Database"}, "ground_state": {"method": "r²SCAN", "program": "our DFT code", "energy_above_hull_meV_per_atom": 0, "magnetic_order": "none"}, "notes_on_the_results": {"notes": ["The parameters are for atoms at rest. Velocities are for the γ ray of 73 keV. The splitting has the sign of eQVzz, for the ground level's tabulated quadrupole moment Q of +751 mb (Stone, IAEA, INDC(NDS)-0833, 2021). A site's number counts its element's sites in the structure's order.", "At Ir2, a coarser mesh of k-points changes the quadrupole splitting by 0.07 mm/s.", "By Löwdin's projections in our DFT code, Ir1's d orbitals hold 8.11 electrons, and dxy + dx²−y² − (dxz + dyz)/2 − dz² is −0.10, with z along the axis of Vzz; Ir2's d orbitals hold 8.08 electrons, and dxy + dx²−y² − (dxz + dyz)/2 − dz² is −0.02, with z along the axis of Vzz. These counts move charge from anions to cations, so they compare only between sites with like neighbours, and to about 0.03 electron. A positive imbalance makes Vzz more positive, but uneven p orbitals, which aren't counted, often outweigh it.", "The isomer shift is against Ir metal, from the density at the nucleus by a straight line that is fitted to the measured shifts of 7 sites. So few sites make the known error itself unsure, and five of them are complex ions, which we calculated in salts of our own choice.", "The remaining notes are on the crystal's structure and ground state.", "An estimate puts this formula's other structure higher. It rests on a stored DFT result in ABINIT's r²SCAN, shifted by a fit to the scale of our DFT code's r²SCAN. Only the shift depends on a structure that a learned potential relaxed."]}, "run_times": {"this_property": ["Our DFT code, r²SCAN single point with electric field gradients (12 atoms, 1,152 k-points): 3.2 min on 4 vCPUs (Intel Xeon).", "Our DFT code, r²SCAN single point with electric field gradients on a coarser k-mesh as a check (12 atoms, 576 k-points): 34 s on 4 vCPUs (Intel Xeon).", "Our DFT code, r²SCAN single point (12 atoms, 576 k-points): 13 s on 16 vCPUs (AMD EPYC).", "Together these used 18 vCPU-minutes."]}}